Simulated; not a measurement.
{"formula": "LiIO4", "space_group": "P2_1/c", "property": "surface energy and band edges", "of": {"face": "(1 0 -6)", "termination": "O, with LiIO2 at 0.12 Å beneath it as cut"}, "method": {"name": "r²SCAN on a slab", "program": "dft"}, "notes": ["The cut breaks 6.4 Li–O (2.01 to 2.11 Å) and 3.2 I–O (1.77 Å) bonds per nm², for the two new faces together.", "The slab is bare and stoichiometric. A learned potential (PET-OMat) chose its cut and starting positions, from which r²SCAN relaxed it, with its middle held.", "The values leave out spin–orbit coupling.", "The remaining notes are on the crystal's structure and ground state.", "The gap in r²SCAN is typically 20 to 30% too narrow, by our tests."], "caution": "Some of these results are doubtful; see the notes after them.", "structure": {"cell": {"a": 5.264, "b": 8.531, "c": 8.355, "beta": 112.83}, "sites": [["Li", "4e", 0.0821, 0.0362, 0.333], ["I", "4e", 0.3523, 0.7048, 0.5702], ["O", "4e", 0.1313, 0.6287, 0.0208], ["O", "4e", 0.2469, 0.5787, 0.3873], ["O", "4e", 0.3032, 0.2339, 0.3724], ["O", "4e", 0.3283, 0.6024, 0.7481]], "relaxed_in": "r²SCAN", "starting_structure": "a measured one from the Crystallography Open Database", "slab": {"atoms": 288, "thickness_A": 16.6, "surface_cell": {"a": 8.53, "b": 29.37, "gamma": 90.0}}}, "values": {"surface_energy_J_per_m2": null, "ionisation_energy_eV": null, "electron_affinity_eV": null}, "ground_state": {"method": "r²SCAN", "program": "dft", "energy_above_hull_meV_per_atom": 151, "magnetic_order": "none"}, "notes_on_the_results": {"notes": ["Relaxing forms new O–O bonds of 1.21 Å, as in O₂ or its anion, but the run has none of the spin that those have. So its figures are unreliable, and none is given as a value."], "on_the_method": {"known_error": "None applies, since it gives no value."}}, "run_times": {"this_property": ["The learned potential PET-OMat, first guess at the structure, which DFT may not use (24 atoms): 8 s on 4 vCPUs (AMD EPYC).", "The learned potential PET-OMat, screening and relaxations of candidate slabs, 5 runs: from 10 s (at most 128 atoms) to 10 min (at most 128 atoms, 12 faces) on 16 vCPUs, summing to 29 min.", "r²SCAN relaxation in a fixed cell, 7 runs (cell with vacuum): from 38 s (96 atoms, 6 k-points, 5 steps) to 21 min (288 atoms, 10 k-points, 19 steps) on 16 vCPUs, summing to 44 min.", "r²SCAN single point, 13 runs: from 7 s (24 atoms, 96 k-points) to 5.9 min (288 atoms, 14 k-points, cell with vacuum) on 16 vCPUs, summing to 19 min.", "r²SCAN single point (24 atoms, 45 k-points): 28 s on 4 vCPUs (Intel Xeon).", "r²SCAN single point with band energies, 3 runs (cell with vacuum): from 61 s (96 atoms, 9 k-points, bands at 20 k-points) to 9.1 min (288 atoms, 14 k-points, bands at 10 k-points) on 16 vCPUs (AMD EPYC), summing to 12 min.", "r²SCAN single point with band energies, 2 runs (24 atoms, bands at 1 k-point): 11 s (24 k-points) and 13 s (36 k-points) on 4 vCPUs (Intel Xeon).", "HSE06 single point with band energies (24 atoms, 36 k-points, bands at 1 k-point): 15 s on 16 vCPUs (AMD EPYC).", "HSE06 single point, 2 runs (72 atoms, 4 k-points, cell with vacuum): 74 to 99 s each on 16 vCPUs (AMD EPYC).", "Together these used 29 vCPU-hours.", "These runs were for 4 cuts of its faces together."]}}